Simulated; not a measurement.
{"subject": "Segregation of W in place of Si to the Σ11 (113)[1-10] symmetric tilt boundary of CoSi2 (fluorite)", "series": ["Guests in place of Si at the Σ11 (113)[1-10] symmetric tilt boundary of CoSi2 (fluorite), in which the guest changes", "W in place of Si at the grain boundaries of CoSi2 (fluorite), in which the boundary changes"], "method": "Plane-wave PAW r²SCAN, at a cutoff of 510 eV, with no spin–orbit coupling, zero-point energy or entropy. The periodic cell has 180 sites and one guest for every 0.94 nm² of the boundary, 8.4 Å from its images. Its size is fixed, and its second boundary, whose atoms are held, is 12.1 Å away. The learned potential PET-MAD proposed forms at the boundary from 106 starts. r²SCAN relaxed 10 of those forms, mostly the likeliest to be lowest. The perfect crystal, in a cell of 96 sites, was searched likewise. Throughout, the perfect crystal included, the guest replaces one Si atom. It may prefer another sort of site, which isn't compared here. A guest beside a vacancy wasn't tried, and a large one may lie lower there. Relaxations ran to 0.015 eV/Å, looser than the program's default, on 4 k-points with a Gaussian smearing of 0.25 eV. Each energy is a single point on 25 k-points, at a smearing of 0.15 eV, with a search for lower electronic states, extrapolated to no smearing. In those the program solves a few k-points and interpolates to the rest, which isn't its default, and the search's trials take a coarser mesh. The other cells' meshes are about as dense. The other methods are such single points on r²SCAN's lowest structures, scaled to their own volume of CoSi2: PBEsol (390 eV, lengths × 0.9993) and RPBE (390 eV, lengths × 1.0144). Neighbours are an element's atoms up to 1.25 times as far as its nearest. A Bader charge is left out where the program warned that the basins are ill-defined. A segregation energy is a form's energy less that of the guest's lowest form in the perfect crystal, so a negative one means that the boundary binds it. Whether the guest would dissolve or precipitate isn't tested.", "known_errors": "In our tests on 6 cases in conducting compounds, twice the area moved the lowest segregation energy by 0.03 eV on average (3% of the mean size, and at most 0.05 eV), and the change in the work of separation by 0.02 eV on average (2% of the mean size, and at most 0.03 eV). Harder searches on other potentials found a form over 0.05 eV lower, in the bulk or at the boundary, in 1 of 20 random cases, and on the faces in 1 of 20. The wider cells were of NiAl, RuAl and TiN, the searches were in those, ZrN and TaN, and neither had a silicide or an antisite. ", "lab_check": "Too few measurements could be compared to pass or fail our segregation energies in conducting compounds. Against the only one, a loosely measured free energy in NiAl, r²SCAN bound the guest too strongly, by 438% of the measured size.", "clean_boundary": {"method": "r²SCAN", "crystal": "fluorite", "sigma": 11, "disorientation_deg": 50.48, "energy_J_m2": 1.024, "excess_volume_A": 0.06, "work_of_separation_J_m2": 3.26, "roomiest_hole_radius_A": 2.29, "roomiest_hole_radius_in_the_bulk_A": 2.3, "repeat_in_coincidence_cells": 2, "found_by": "A search of 2,272 trials on interatomic potentials, ranked by the learned PET-MAD, varied the grains' slide, the boundary's number of atoms and its repeat, at the crystal's composition. r²SCAN relaxed the lowest candidates, and this is the lowest of those that ended soundly, or the simplest that ties with it."}, "in_the_perfect_crystal": [{"form": "in place of Si", "r²SCAN": {"site_without_the_guest": {"neighbours": "4 Co at a mean 2.30 Å and 6 Si at a mean 2.66 Å", "Voronoi_volume_A3": 13.5}, "guest_to_neighbours_A": {"Co": [2.32, 2.32, 2.32, 2.32], "Si": [2.69, 2.69, 2.69, 2.69, 2.69, 2.69]}, "guest_Voronoi_volume_A3": 14.0, "largest_move_of_the_host_A": 0.04, "guest_Bader_charge_e": 0.88}}], "at_the_boundary": [{"form": "in place of Si, 2.3 Å from the plane", "such_places_per_nm2": 2.13, "r²SCAN": {"site_without_the_guest": {"neighbours": "4 Co at a mean 2.37 Å and 6 Si at a mean 2.66 Å", "Voronoi_volume_A3": 13.8}, "guest_to_neighbours_A": {"Co": [2.33, 2.36, 2.37, 2.52], "Si": [2.58, 2.64, 2.66, 2.75, 2.75, 2.77]}, "guest_Voronoi_volume_A3": 14.2, "largest_move_of_the_host_A": 0.08, "guest_Bader_charge_e": 0.82, "segregation_energy_eV": -0.26}}, {"form": "in place of Si, 2.3 Å from the plane", "such_places_per_nm2": 2.13, "r²SCAN": {"site_without_the_guest": {"neighbours": "4 Co at a mean 2.38 Å and 6 Si at a mean 2.66 Å", "Voronoi_volume_A3": 13.8}, "guest_to_neighbours_A": {"Co": [2.33, 2.34, 2.35, 2.57], "Si": [2.57, 2.62, 2.63, 2.74, 2.76, 2.77]}, "guest_Voronoi_volume_A3": 14.2, "largest_move_of_the_host_A": 0.08, "guest_Bader_charge_e": 0.81, "segregation_energy_eV": -0.23}}, {"form": "in place of Si, 1.4 Å from the plane", "such_places_per_nm2": 2.13, "r²SCAN": {"site_without_the_guest": {"neighbours": "4 Co at a mean 2.41 Å and 6 Si at a mean 2.69 Å", "Voronoi_volume_A3": 14.2}, "guest_to_neighbours_A": {"Co": [2.33, 2.42, 2.44, 2.46], "Si": [2.58, 2.62, 2.67, 2.69, 2.79, 2.93]}, "guest_Voronoi_volume_A3": 14.6, "largest_move_of_the_host_A": 0.07, "segregation_energy_eV": 0.16}}, {"form": "off its site, 2.7 Å from the plane, with one Si site (the tightest) left empty 1.8 Å away", "such_places_per_nm2": 2.13, "r²SCAN": {"site_without_the_guest": {"neighbours": "4 Co at a mean 2.34 Å and 6 Si at a mean 2.54 Å", "Voronoi_volume_A3": 12.1}, "guest_off_that_site_A": 1.78, "guest_to_neighbours_A": {"Si": [2.45, 2.46, 2.46, 2.48, 2.52, 2.55, 2.58], "Co": [2.58, 2.64, 2.64, 2.71, 2.82, 3.0]}, "guest_Voronoi_volume_A3": 12.5, "largest_move_of_the_host_A": 0.26, "guest_Bader_charge_e": 0.31, "segregation_energy_eV": 0.52}}, {"form": "off its site, 1.1 Å from the plane, with one Si site left empty 2.4 Å away", "such_places_per_nm2": 2.13, "r²SCAN": {"site_without_the_guest": {"neighbours": "3 Co at a mean 2.28 Å and 4 Si at a mean 2.46 Å", "Voronoi_volume_A3": 13.2}, "guest_off_that_site_A": 2.37, "guest_to_neighbours_A": {"Si": [2.39, 2.43, 2.45, 2.47, 2.48, 2.53, 2.77], "Co": [2.7, 2.72, 2.75, 2.88, 2.94]}, "guest_Voronoi_volume_A3": 13.3, "largest_move_of_the_host_A": 0.36, "guest_Bader_charge_e": 0.16, "segregation_energy_eV": 0.65}}, {"form": "off its site, 1.1 Å from the plane, with one Si site left empty 2.3 Å away", "such_places_per_nm2": 2.13, "r²SCAN": {"site_without_the_guest": {"neighbours": "3 Co at a mean 2.32 Å and 6 Si at a mean 2.57 Å", "Voronoi_volume_A3": 13.5}, "guest_off_that_site_A": 2.29, "guest_to_neighbours_A": {"Si": [2.41, 2.47, 2.48, 2.49, 2.49, 2.54, 2.88], "Co": [2.77, 2.78, 2.79, 2.81, 2.83]}, "guest_Voronoi_volume_A3": 13.5, "largest_move_of_the_host_A": 0.46, "guest_Bader_charge_e": 0.16, "segregation_energy_eV": 0.65}}, {"form": "off its site, 1.0 Å from the plane, with one Si site (the roomiest) left empty 2.0 Å away", "such_places_per_nm2": 2.13, "r²SCAN": {"site_without_the_guest": {"neighbours": "4 Co at a mean 2.33 Å and 6 Si at a mean 2.74 Å", "Voronoi_volume_A3": 14.8}, "guest_off_that_site_A": 1.96, "guest_to_neighbours_A": {"Si": [2.42, 2.48, 2.51, 2.54, 2.55, 2.59, 2.87], "Co": [2.43, 2.7, 2.73, 2.76, 2.95, 2.99]}, "guest_Voronoi_volume_A3": 13.5, "largest_move_of_the_host_A": 0.41, "guest_Bader_charge_e": 0.41, "segregation_energy_eV": 0.89}}], "lowest_form": {"segregation_energy_eV": {"r²SCAN": -0.26, "PBEsol": -0.24, "RPBE": -0.22}, "agreement": "The methods agree on the sign. In r²SCAN, PBEsol and RPBE the boundary binds the guest. They span 0.04 eV, or 15% of the largest."}, "cohesion": {"method": "The cell is parted at the weakest cut that was found for the clean boundary (others may be as weak) by 13 Å of vacuum, with a dipole correction, and relaxed. The change in the work of separation is the guest's energy on the faces less that in its lowest form at the boundary (Rice and Wang's measure), so a positive one strengthens it and a negative one embrittles it. This is ideal brittle parting, with no plasticity, and it matters only as far as the guest gathers there. r²SCAN relaxed 4 of the potential's forms on the faces.", "lab_check": "Too few measurements could be compared to pass or fail our changes to cohesion in conducting compounds. r²SCAN had the right sign for 0 of 2 guests that mechanical tests find to strengthen NiAl's boundaries, or for 2 of 2 with the guest left where the cut finds it. No other compound was checked.", "doubts": ["Some of these results are doubtful; see the notes after them."], "with_the_guest_in_its_lowest_form_on_or_just_under_either_face": {"form": "2.4 Å beneath the outermost plane of a face that ends in Co and Si, with one Si site left empty 2.1 Å away", "r²SCAN": {"site_without_the_guest": {"neighbours": "2 Co at a mean 2.26 Å and 4 Si at a mean 2.63 Å"}, "guest_off_that_site_A": 2.13, "guest_to_neighbours_A": {"Si": [2.43, 2.44, 2.47, 2.49, 2.55, 2.56, 2.58], "Co": [2.6, 2.62, 2.67, 2.71, 2.81]}, "guest_Voronoi_volume_A3": 13.5, "largest_move_of_the_host_A": 0.37, "guest_Bader_charge_e": 0.37, "change_in_work_function_eV": -0.01, "segregation_energy_eV": -0.57}, "change_in_work_of_separation_eV_per_guest": {"r²SCAN": -0.3, "PBEsol": -0.4, "RPBE": -0.32}, "at_this_coverage": {"r²SCAN": {"J_m2": -0.05, "percent_of_the_clean_work": -1.6}}, "agreement": "The methods agree on the sign. In r²SCAN, PBEsol and RPBE it lowers the work of separation of the boundary. They span 0.10 eV, or 25% of the largest."}, "with_the_guest_left_where_that_cut_finds_it": {"form": "in place of Si, 2.0 Å beneath the outermost plane of a face that ends in Co and Si, though open to the vacuum", "r²SCAN": {"site_without_the_guest": {"neighbours": "3 Co at a mean 2.29 Å and 5 Si at a mean 2.69 Å"}, "guest_to_neighbours_A": {"Co": [2.36, 2.38, 2.39], "Si": [2.59, 2.61, 2.77, 2.79, 2.85]}, "largest_move_of_the_host_A": 0.2, "guest_Bader_charge_e": 0.75, "change_in_work_function_eV": -0.03, "segregation_energy_eV": 0.41}, "change_in_work_of_separation_eV_per_guest": {"r²SCAN": 0.67, "PBEsol": 0.66, "RPBE": 0.7}, "at_this_coverage": {"r²SCAN": {"J_m2": 0.11, "percent_of_the_clean_work": 3.5}}, "agreement": "The methods agree on the sign. In r²SCAN, PBEsol and RPBE it raises the work of this parting, which isn't the easiest. They span 0.04 eV, or 6% of the largest."}, "notes_on_the_results": {"doubts": ["In r²SCAN, on the faces, the cell without the guest is magnetic, which may be an artefact.", "So its faces are metastable, and the value of a guest that disturbs them is unsure by up to about 0.6 eV."]}}, "structure": {"about": "The lowest form at the boundary, relaxed in r²SCAN, in Å, from the guest outwards. The boundary is normal to z.", "cell": [[9.397, 6.233, 0.0], [-5.638, 6.233, 0.0], [0.0, 0.0, 24.167]], "atoms": "W 0.00 0.00 0.00; Co 1.88 0.59 1.24; Co -1.89 0.58 1.28; Co 0.00 -2.37 -0.18; Co -0.05 1.12 -2.26; Si -0.10 -1.28 -2.24; Si -1.93 1.64 -0.75; Si 1.94 1.59 -0.87; Si 1.88 -1.70 1.06; Si -1.87 -1.70 1.07; Si 0.00 1.14 2.52; Si 0.00 3.22 -1.06; Si 1.90 -2.97 -1.11; Si -1.90 -3.04 -1.07; Si 3.78 0.00 0.10; Si -3.78 0.00 0.10; Si 1.89 2.83 1.86; Si -1.89 2.84 1.86; Si 1.89 -0.52 3.35; Si -1.89 -0.53 3.36; Si 0.00 -3.44 1.85; Co -1.88 -0.45 -3.54; Co 1.89 3.91 -0.18; Co -3.75 -2.28 -0.15; Co 3.77 -2.27 -0.16; Si -3.65 -1.22 -2.17; Si 1.89 1.70 -3.71; Co -3.71 1.17 -2.30; Co 0.00 0.04 4.54; Co 1.86 -2.82 3.04; Co 0.00 3.39 3.06; Co -1.87 -2.84 3.04; Si 3.88 -1.21 -2.17; Co 3.84 1.19 -2.29; Si 0.07 0.14 -4.62; Si -1.91 1.83 -3.81; Si 0.02 4.52 1.08; Si 3.77 1.14 2.52; Si -3.77 1.15 2.53; Si 0.00 3.32 -3.33; Si 1.88 -2.76 -3.34; Si 0.00 -4.69 -0.84; Si 0.00 -2.27 4.24; Si -1.88 -2.91 -3.34; Co -0.03 -2.18 -4.30; Si 3.78 3.31 -1.12; Si -3.76 -3.41 1.85; Si -0.01 2.29 5.05; Si 1.75 4.99 -2.18; Co -5.65 0.56 1.26; Co 5.66 0.57 1.28; Si 0.00 -4.55 -3.70; Co 3.77 0.05 4.53; Co -3.77 0.05 4.53; Si 5.63 1.62 -0.73; Si 3.68 0.15 -4.62; Co -1.95 -5.12 -2.25; Co 3.77 3.39 3.05; Si -5.64 -1.71 1.07; Si -1.87 -5.10 2.55; Si -3.84 0.16 -4.62; Si 1.87 -1.57 -5.56; Si -1.89 0.60 5.74; Co -3.73 -2.13 -4.30; Si 1.89 0.60 5.75; Si -3.75 -2.26 4.23; Si 3.76 -2.26 4.23; Si 1.88 3.96 4.24; Co 3.78 -2.13 -4.29; Si 3.77 3.48 -3.35; Co 1.88 0.72 -5.79; Co -1.89 0.71 -5.80; Si -1.88 -1.61 -5.63; Co 1.85 4.05 -4.28; Si 1.88 6.21 0.08; Si -5.64 -0.54 3.35; Si 5.65 -0.54 3.35; Si 0.00 -1.10 6.53; Co 5.64 -0.46 -3.52; Si -1.89 -3.95 5.04; Si -3.75 2.29 5.04; Si 3.77 2.29 5.05; Si 5.62 1.83 -3.81; Si -0.01 -3.28 -6.35; Co 0.00 -3.39 6.30; Co 1.88 2.83 6.30; Si -0.01 1.27 -7.05; Co -1.88 2.85 6.30; Si 1.87 2.96 -6.34; Si -1.88 2.96 -6.34; Si 0.00 4.62 -5.62; Si 3.75 -1.07 6.47; Si -3.77 -1.07 6.47; Si -1.80 -6.10 -4.60; Co -1.88 -6.21 4.57; Co -1.91 -0.54 7.79; Co 1.90 -0.49 7.80; Si -3.76 -3.28 -6.34; Si -5.65 -1.57 -5.56; Si 5.64 0.60 5.75; Si -5.64 0.61 5.76; Co -3.76 -3.38 6.30; Si -3.76 1.28 -7.05; Si 1.88 -0.40 -7.86; Si 3.77 1.27 -7.04; Si -1.88 -0.41 -7.87; Co 5.64 0.71 -5.78; Co -5.65 0.72 -5.80; Si -1.81 -2.83 7.47; Si 1.80 -2.81 7.49; Si 0.07 3.40 7.47; Co 1.88 -2.70 -7.53; Co -1.88 -2.72 -7.57; Co 0.00 3.52 -7.57; Si 1.88 5.12 6.54; Si -1.86 1.73 8.28; Si -0.01 0.07 8.75; Si 1.87 1.87 8.40; Si -1.89 -4.96 -7.05; Si 0.00 -2.14 -8.75; Si 3.68 3.42 7.49; Co 0.00 0.17 -9.04; Co 3.75 3.53 -7.53; Si -0.01 -4.36 8.40; Si 3.76 0.24 8.74; Si -3.76 0.24 8.74; Co 3.75 -2.23 8.56; Co -3.76 -2.23 8.56; Co 5.61 -0.55 7.79; Co -5.62 -0.49 7.80; Si -5.64 -0.40 -7.86; Si 5.64 -0.41 -7.86; Si 3.75 -2.13 -8.74; Si -3.77 -2.13 -8.74; Co 3.76 0.18 -9.03; Co -3.76 0.17 -9.04; Si 1.88 4.09 -8.75; Si 0.00 2.42 -9.57; Co -0.07 2.38 9.80; Si 5.66 1.73 8.28; Si 2.01 -1.43 9.91; Si -2.01 -1.46 9.91; Si 1.88 0.74 -10.24; Si -1.88 0.73 -10.25; Si -1.88 -3.81 -9.58; Si 3.75 2.43 -9.55; Si -3.77 2.43 -9.55; Co -1.95 -3.86 9.80; Co -3.70 2.43 9.85; Co 3.82 2.43 9.85; Si -1.89 -6.16 8.75; Si -0.02 0.26 10.98; Si -0.13 4.77 9.91; Co -1.88 -6.07 -9.05; Si 0.01 -0.97 -11.02; Co 0.00 -3.25 -10.84; Co -1.88 2.99 -10.81; Co 1.88 2.98 -10.84; Si -5.51 -1.43 9.91; Si 1.87 1.99 11.26; Si -3.75 0.33 11.01; Si 3.77 0.33 11.01; Si 3.75 -0.97 -11.01; Si -3.77 -0.97 -11.01; Si -1.87 1.93 11.36; Si -5.64 0.74 -10.24; Si 5.63 0.73 -10.25; Co -3.76 -3.24 -10.81; Si -0.01 -4.25 11.26; Co 1.88 -0.35 11.90; Co -1.89 -0.41 11.93; Si 1.89 5.26 -11.02; Si 1.88 -2.66 -12.01; Si -1.88 -2.69 -12.01; Si 0.00 3.54 -12.01; Si -1.90 -5.97 10.98; Si 5.65 1.93 11.36; Si 3.76 3.58 -12.01; Co -5.63 -0.35 11.90; Co 5.63 -0.41 11.93"}, "run_times": ["relaxations with the learned potential PET-MAD, which propose the guest's sites, 3 runs (96 to 180 atoms): 76 to 867 s each on 16 vCPUs (AMD EPYC).", "r²SCAN relaxation, 15 runs (96 to 180 atoms): 70 to 737 s each on 8 vCPUs (AMD EPYC, Intel Xeon).", "r²SCAN single point, with a search for lower electronic states, in the DFT code, 2 runs (96 atoms): 477 to 638 s each on 8 vCPUs (AMD EPYC).", "PBEsol stresses of the perfect crystal, for its lattice, in the DFT code (3 atoms): 6 s on 16 vCPUs (AMD EPYC).", "PBEsol single point, with a search for lower electronic states, in the DFT code, 2 runs (96 atoms): 176 to 206 s each on 8 vCPUs (AMD EPYC).", "RPBE stresses of the perfect crystal, for its lattice, in the DFT code (3 atoms): 6 s on 16 vCPUs (AMD EPYC).", "RPBE single point, with a search for lower electronic states, in the DFT code, 2 runs (96 atoms): 163 to 223 s each on 8 vCPUs (AMD EPYC).", "r²SCAN single point, with a search for lower electronic states, in the DFT code, 9 runs (180 atoms): 56 to 111 s each on one H200.", "r²SCAN single point, with a search for lower electronic states, in the DFT code, 3 runs (180 atoms): 60 to 83 s each on one H100.", "PBEsol single point, with a search for lower electronic states, in the DFT code (180 atoms): 26 s on one H100.", "PBEsol single point, with a search for lower electronic states, in the DFT code, 3 runs (180 atoms): 21 to 35 s each on one H200.", "RPBE single point, with a search for lower electronic states, in the DFT code, 2 runs (180 atoms): 26 to 41 s each on one H100.", "RPBE single point, with a search for lower electronic states, in the DFT code, 2 runs (180 atoms): 23 to 45 s each on one H200.", "r²SCAN relaxation (180 atoms): 28 s on one H100.", "r²SCAN relaxation, 4 runs (180 atoms): 394 to 3,079 s each on 16 vCPUs (AMD EPYC, Intel Xeon).", "r²SCAN relaxation, 4 runs (180 atoms): 16 to 41 s each on one H200.", "r²SCAN single point, with a search for lower electronic states, in the DFT code, 2 runs (180 atoms): 1,232 to 1,889 s each on 32 vCPUs (Intel Xeon).", "PBEsol single point, with a search for lower electronic states, in the DFT code (180 atoms): 877 s on 32 vCPUs (AMD EPYC 9755).", "RPBE single point, with a search for lower electronic states, in the DFT code (180 atoms): 1,193 s on 32 vCPUs (Intel Xeon)."]}